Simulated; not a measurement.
{"formula": "La5SnSi2", "space_group": "I4/mcm", "property": "orbital make-up of the electronic states", "method": {"name": "r²SCAN, with Löwdin's projections of the states", "program": "our DFT code", "known_error": "In our tests on 61 crystals, our DFT code and VASP agreed within 0.05 eV on a centre and 1 point on a share nine times in ten, but another choice of orbitals often changes a share by 10 to 60% of itself, and typically moves a centre by 0.1 eV, or by 0.3 for an early metal's d and 0.7 for a metal's p."}, "notes": ["Our DFT code projects the states on free atoms' orbitals, made orthogonal by Löwdin's method, and our own script averages over energy, so counts and shares are approximate.", "A shell's centre is the mean energy of the middle 80% of its filled states, over all its element's atoms, and its marks are the means around their 10% and 90% points. Its count includes its share of the bonds, so a formally empty shell has one too.", "Energies are from the Fermi level, and states are counted down to −12 eV, or −17 for La 5d, Sn 5s, Sn 5p and Si 3p. A shell may have gaps between its marks, so its centre is a mean and needn't be a level. Weight in a distant band can pull a mark far out, and the centre too.", "Densities of states are of both spins, and are converged to about 5%, except beside narrow peaks and in dips. Those at the Fermi level are averaged over about 0.1 eV, so beside a steep edge they take in its tail.", "The rest of the states lies in shells that aren't named, such as most elements' outer s, or in no orbital, as between the atoms. Most metals' empty p shells aren't projected on, so their neighbours' counts and shares take in part of that weight.", "The d shell of La is wide enough to take in part of the neighbours' states, so its weight in the filled states and at the Fermi level can be too high.", "The f shell of La is empty in the free atom, so its count is mixed in from other states, and its weight in the filled states and at the Fermi level depends much on the projection.", "These states are calculated without spin–orbit coupling, which would split Sn 5p.", "The remaining notes are on the crystal's structure and ground state.", "r²SCAN can give a metal moments that are too large, or that the real one lacks, and can choose the wrong order."], "structure": {"cell": {"a": 8.139, "c": 14.703}, "sites": [["La", "4c", 0, 0, 0], ["La", "16l", 0.1757, 0.6757, 0.1402], ["Sn", "4a", 0, 0, 0.25], ["Si", "8h", 0.3877, 0.8877, 0]], "relaxed_in": "r²SCAN", "starting_structure": "a calculated one from the Alexandria database"}, "values": {"filled_shells": {"La 5d": {"electrons_per_atom": 2.2, "centre_eV": -1.5, "lower_mark_eV": -5.1, "upper_mark_eV": -0.2}, "La 4f": {"electrons_per_atom": 0.1, "centre_eV": -1.24, "lower_mark_eV": -3.8, "upper_mark_eV": -0.2}, "Sn 5s": {"electrons_per_atom": 1.3, "centre_eV": -7.11, "lower_mark_eV": -7.2, "upper_mark_eV": -6.5}, "Sn 5p": {"electrons_per_atom": 3.0, "centre_eV": -1.73, "lower_mark_eV": -2.7, "upper_mark_eV": -1.0}, "Si 3p": {"electrons_per_atom": 2.8, "centre_eV": -2.04, "lower_mark_eV": -3.7, "upper_mark_eV": -1.0}}, "states_at_the_fermi_level_per_eV_per_atom": 0.77, "mean_states_per_eV_per_atom_in_ranges_from_the_fermi_level": {"−1.5 to 0 eV": 0.84, "−0.3 to 0 eV": 0.86, "0 to 0.3 eV": 0.92, "0 to 1.5 eV": 1.08}, "shares_at_the_fermi_level_percent": {"La 5d": 79, "La 4f": 6, "Si 3p": 5, "Sn 5p": 3, "the rest": 7}, "states_at_the_fermi_level_per_eV_per_atom_of_its_element": {"La 5d": 0.97, "La 4f": 0.078, "Sn 5s": 0.023, "Sn 5p": 0.21, "Si 3p": 0.14}}, "ground_state": {"method": "r²SCAN", "program": "our DFT code", "energy_above_hull_meV_per_atom": 0, "magnetic_order": "ferromagnetic"}, "notes_on_the_results": {"notes": ["Within 1.5 eV of the Fermi level the density of states, per eV and atom and averaged over about 0.1 eV, is highest (1.68) at the upper end of that range. Within 1.5 eV of the Fermi level it is lowest (0.32) at −0.90 eV."]}, "run_times": {"this_property": ["Our DFT code, r²SCAN single point with density of states, 2 runs (16 atoms, 9×9×9 k-mesh for the density of states, spin-polarised): 88 s (5×5×5 k-mesh) and 3.6 min (8×8×8 k-mesh) on 16 vCPUs (AMD EPYC)."]}}